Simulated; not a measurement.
{"formula": "Ca4(CN2)N2", "space_group": "Pnma", "property": "point defect", "of": {"defect": "Si on N's site", "site": ["N", "4c", 0.4543, 0.25, 0.1318]}, "method": {"name": "HSE06 supercell at one k-point, with the atoms held where r²SCAN left them after a search in PBEsol, and corrected for its size", "program": "VASP 6.6.1, with our DFT code for the band gap and the permittivities, and pydefect 0.10.1 for the correction", "known_error": "Only two deep acceptors' levels were checked, which were 0.06 and 0.13 eV deeper than measured; it binds localised holes less deeply than our study in r²SCAN, by up to 2 eV in the widest gaps."}, "notes": ["Only the nearest neighbours are listed, so longer bonds may be left out.", "The remaining notes are on the crystal's structure and ground state.", "The gap in r²SCAN is typically 20 to 30% too narrow, by our tests."], "caution": "Some of these results are doubtful; see the notes after them.", "values": {"host_band_gap_eV": 2.79, "stable_charges": [0, -1], "further_charges_may_be_stable": true, "transition_levels": [{"charges": "0/-1", "above_valence_band_eV": 0.55, "below_conduction_band_eV": 2.24}]}, "structure": {"cell": {"a": 11.414, "b": 3.555, "c": 13.841}, "sites": [["Ca", "4c", 0.1133, 0.25, 0.1718], ["Ca", "4c", 0.1403, 0.25, 0.7605], ["Ca", "4c", 0.3764, 0.25, 0.8845], ["Ca", "4c", 0.3797, 0.25, 0.46], ["C", "4c", 0.3603, 0.25, 0.0873], ["N", "4c", 0.2332, 0.25, 0.3154], ["N", "4c", 0.2672, 0.25, 0.0423], ["N", "4c", 0.4543, 0.25, 0.1318], ["N", "4c", 0.5003, 0.25, 0.6167]], "relaxed_in": "r²SCAN", "starting_structure": "a calculated one from the Materials Project"}, "ground_state": {"method": "r²SCAN", "program": "our DFT code", "energy_above_hull_meV_per_atom": 0, "magnetic_order": "none"}, "notes_on_the_results": {"notes": ["Charges from +1 to −1 were calculated, in a supercell of 108 atoms whose images lie 10.7 Å apart. There, at one mean-value k-point, away from Γ, VASP relaxed nine defect structures with PBEsol, and then, with r²SCAN, the best at each charge that the defect held. A relaxation stops, often at its first step in the second functional, once it is predicted to gain under 4 meV more in the first or 8 meV in the second, and that gain is counted. One that runs out of steps may have up to 50 meV left. The size correction (after Kumagai and Oba) uses a static permittivity of 14.1 to 16.0 by axis. Of three sites it is on the one that is lowest at a charge of −1, by 0.00 and 1.25 eV in PBEsol. Its other charges were started only there, and on another site its levels may differ. Of the four sites that N has, only three were calculated.", "VASP then ran HSE06 on two of the defect's structures and on the perfect cell, with the atoms held. Those are the states that were stable in r²SCAN or might become so, and the hybrid hasn't tested any other charge. The valence-band top is the perfect cell's highest level, moved by r²SCAN's step from its k-point to the true top, and the gap of 2.8 eV is HSE06's by our DFT code.", "As the Fermi level rises through the gap, the defect's charge goes from 0 to −1. (0/−1) lies 0.55 eV above the valence-band top and 2.24 eV below the conduction-band bottom. No positive state was found to be stable in the gap (but no starting structure put a second hole into the first one's distortion).", "Counting from the valence-band top, the study from r²SCAN's energies, in the same gap, has (0/−1) at 0.65 eV. That study's energy at a charge of 0 isn't plain r²SCAN's, whose self-interaction tends to spread a carrier. The trapped hole's energy is taken from its orbital, as calculated in the same structure without that carrier.", "At a charge of −1, it has 1 C at 1.72 Å, where N had 1 C at 1.24 Å, and lies 0.3 Å off the site. At a charge of 0, with one unpaired electron and 58% of the atoms' spin on one Si and one N, it has 1 C at 1.74 Å, where N had 1 C at 1.24 Å, and lies 0.3 Å off the site.", "At a charge of 0, HSE06 leaves a force of 0.9 eV/Å, net of any in the perfect cell, on an atom, so that state might gain up to some tenths of an eV by relaxing. With self-interaction taken out, the study in r²SCAN traps a hole 0.65 eV from the valence-band top, at a charge of 0. Methods can differ by half an eV or more on such a carrier, even on one structure.", "HSE06 often makes so wide a gap too narrow, by a few tenths of an eV or, in the widest, by over 2 eV, so levels may lie further from one edge or both than is given, and one just inside the true gap may be missed."]}, "run_times": {"this_property": ["Our DFT code, r²SCAN single point (36 atoms, 20 k-points): 26 s on 4 vCPUs (Intel Xeon Platinum 8259CL).", "Our DFT code, HSE06 single point with band energies (36 atoms, 24 k-points, bands at 1 k-point): 2.7 min on 32 vCPUs (Intel Xeon).", "Our DFT code, r²SCAN single point with band energies (36 atoms, 48 k-points, bands at 4 k-points): 22 s on 4 vCPUs (AMD EPYC 9R45).", "Our DFT code, r²SCAN DFPT Γ-point phonons, permittivity and Born charges with their ground state (36 atoms, 28 k-points, further k-points of its own for the field's response): 89 s on 16 vCPUs (AMD EPYC).", "pydefect, finite-size charge corrections, 15 runs: 2 to 8 s each on 4 vCPUs, summing to 56 s.", "Its runs, timed or not, include those on the perfect crystal, and the semilocal search for the defect's structures."]}}